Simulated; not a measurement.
{"series": "The ions of TaF3X (X doubly bound), in the gas", "what_changes": "the ligand X", "about": "These values are gathered from the members' own records, and the series may have further members that aren't given here. A pair of members is compared in the methods that have both. The methods disagree on it if two put it in opposite orders, each by more than any stated margin, and it's otherwise too close to tell if one is within that margin. Signs are counted likewise. A percentage is null where the mean size is within the margin. Agreement between methods doesn't show that they're right.", "quantities": [{"quantity": "the vertical ionisation energy, in eV", "methods_and_checks": ["Single points in PySCF, in a triple-zeta basis with diffuse functions (quadruple zeta for CCSD(T)), on ωB97X-D3(BJ) structures, with a shared spin–orbit shift and, unless the value is vertical, zero-point energy. A member may never have been made. The check that follows covers only the members that are marked as within it. On 24 measured vertical ionisation energies of transition metals' compounds (d⁰ and d¹⁰ halides and oxides, metallocenes and two carbonyls), ωB97M-V is off by a mean of 0.22 eV (2.3%), which passes the limit of 5% that was set beforehand, as do its trends."], "members": [{"member": "TaOF3 (X = O)", "ωB97M-V": 12.7, "PBE0-D3(BJ)": 12.6, "r²SCAN-D4": 12.48, "B2GP-PLYP-D3(BJ)": 12.99, "CCSD(T)": 12.99}, {"member": "Ta(NEt)F3 (X = NEt, ethylimido)", "ωB97M-V": 9.9, "PBE0-D3(BJ)": 9.79, "r²SCAN-D4": 9.64, "B2GP-PLYP-D3(BJ)": 10.15, "CCSD(T)": 10.21}, {"member": "Ta(NtBu)F3 (X = NtBu, tert-butylimido)", "ωB97M-V": 9.72, "PBE0-D3(BJ)": 9.56, "r²SCAN-D4": 9.4, "B2GP-PLYP-D3(BJ)": 9.93}], "agreement": {"margin": 0.05, "all methods": {"on_each_member's_sign": {"agree": 3, "disagree": 0}, "on_each_pair's_order": {"agree": 3, "disagree": 0}}, "PBE0-D3(BJ) against ωB97M-V": {"on_each_member's_sign": {"agree": 3, "disagree": 0}, "on_each_pair's_order": {"agree": 3, "disagree": 0}, "mean_difference": -0.123, "mean_absolute_difference_as_percent_of_the_mean_size": 1.1, "mean_absolute_difference_in_changes_between_members_as_percent_of_their_mean_size": 2.0}, "r²SCAN-D4 against ωB97M-V": {"on_each_member's_sign": {"agree": 3, "disagree": 0}, "on_each_pair's_order": {"agree": 3, "disagree": 0}, "mean_difference": -0.267, "mean_absolute_difference_as_percent_of_the_mean_size": 2.5, "mean_absolute_difference_in_changes_between_members_as_percent_of_their_mean_size": 3.4}, "B2GP-PLYP-D3(BJ) against ωB97M-V": {"on_each_member's_sign": {"agree": 3, "disagree": 0}, "on_each_pair's_order": {"agree": 3, "disagree": 0}, "mean_difference": 0.25, "mean_absolute_difference_as_percent_of_the_mean_size": 2.3, "mean_absolute_difference_in_changes_between_members_as_percent_of_their_mean_size": 2.7}, "CCSD(T) against ωB97M-V": {"on_each_member's_sign": {"agree": 2, "disagree": 0}, "on_each_pair's_order": {"agree": 1, "disagree": 0}, "mean_difference": 0.3, "mean_absolute_difference_as_percent_of_the_mean_size": 2.7, "mean_absolute_difference_in_changes_between_members_as_percent_of_their_mean_size": 0.7}}}, {"quantity": "the adiabatic ionisation energy, in eV", "methods_and_checks": ["Single points in PySCF, in a triple-zeta basis with diffuse functions (quadruple zeta for CCSD(T)), on ωB97X-D3(BJ) structures, with a shared spin–orbit shift and, unless the value is vertical, zero-point energy. A member may never have been made. Each ion has the lowest form that any start reached. Other isomers weren't searched for, and may lie lower. The check that follows covers only the members that are marked as within it. On 23 measured adiabatic ionisation energies of transition metals' compounds (small oxides, carbonyls, Cp compounds and three monofluorides), ωB97M-V is off by a mean of 0.22 eV (2.9%), which passes the limit of 5% that was set beforehand, as do its trends."], "members": [{"member": "TaOF3 (X = O)", "ωB97M-V": 11.81, "PBE0-D3(BJ)": 11.72, "r²SCAN-D4": 11.68, "B2GP-PLYP-D3(BJ)": 12.06, "CCSD(T)": 12.06}, {"member": "Ta(NEt)F3 (X = NEt, ethylimido)", "ωB97M-V": 9.27, "PBE0-D3(BJ)": 9.14, "r²SCAN-D4": 9.0, "B2GP-PLYP-D3(BJ)": 9.49, "CCSD(T)": 9.55}, {"member": "Ta(NtBu)F3 (X = NtBu, tert-butylimido)", "ωB97M-V": 9.14, "PBE0-D3(BJ)": 8.98, "r²SCAN-D4": 8.84, "B2GP-PLYP-D3(BJ)": 9.32}], "agreement": {"margin": 0.05, "all methods": {"on_each_member's_sign": {"agree": 3, "disagree": 0}, "on_each_pair's_order": {"agree": 3, "disagree": 0}}, "PBE0-D3(BJ) against ωB97M-V": {"on_each_member's_sign": {"agree": 3, "disagree": 0}, "on_each_pair's_order": {"agree": 3, "disagree": 0}, "mean_difference": -0.127, "mean_absolute_difference_as_percent_of_the_mean_size": 1.3, "mean_absolute_difference_in_changes_between_members_as_percent_of_their_mean_size": 2.6}, "r²SCAN-D4 against ωB97M-V": {"on_each_member's_sign": {"agree": 3, "disagree": 0}, "on_each_pair's_order": {"agree": 3, "disagree": 0}, "mean_difference": -0.233, "mean_absolute_difference_as_percent_of_the_mean_size": 2.3, "mean_absolute_difference_in_changes_between_members_as_percent_of_their_mean_size": 6.4}, "B2GP-PLYP-D3(BJ) against ωB97M-V": {"on_each_member's_sign": {"agree": 3, "disagree": 0}, "on_each_pair's_order": {"agree": 3, "disagree": 0}, "mean_difference": 0.217, "mean_absolute_difference_as_percent_of_the_mean_size": 2.2, "mean_absolute_difference_in_changes_between_members_as_percent_of_their_mean_size": 2.6}, "CCSD(T) against ωB97M-V": {"on_each_member's_sign": {"agree": 2, "disagree": 0}, "on_each_pair's_order": {"agree": 1, "disagree": 0}, "mean_difference": 0.265, "mean_absolute_difference_as_percent_of_the_mean_size": 2.5, "mean_absolute_difference_in_changes_between_members_as_percent_of_their_mean_size": 1.2}}}, {"quantity": "the adiabatic electron affinity, in eV", "methods_and_checks": ["Single points in PySCF, in a triple-zeta basis with diffuse functions (quadruple zeta for CCSD(T)), on ωB97X-D3(BJ) structures, with a shared spin–orbit shift and, unless the value is vertical, zero-point energy. A member may never have been made. Each ion has the lowest form that any start reached. Other isomers weren't searched for, and may lie lower. The check that follows covers only the members that are marked as within it. On 36 measured adiabatic electron affinities of transition metals' compounds (mostly oxides and carbonyls, with only two halides), ωB97M-V is off by a mean of 0.20 eV (9.8%), which passes the limit of 12% that was set beforehand, as do its trends."], "members": [{"member": "TaOF3 (X = O)", "ωB97M-V": 0.96, "PBE0-D3(BJ)": 0.92, "r²SCAN-D4": 0.91, "B2GP-PLYP-D3(BJ)": 0.87, "CCSD(T)": 0.94}, {"member": "Ta(NEt)F3 (X = NEt, ethylimido)", "ωB97M-V": 0.64, "PBE0-D3(BJ)": 0.58, "r²SCAN-D4": 0.6, "B2GP-PLYP-D3(BJ)": 0.52, "CCSD(T)": 0.61}, {"member": "Ta(NtBu)F3 (X = NtBu, tert-butylimido)", "ωB97M-V": 0.69, "PBE0-D3(BJ)": 0.62, "r²SCAN-D4": 0.64, "B2GP-PLYP-D3(BJ)": 0.55}], "agreement": {"margin": 0.05, "all methods": {"on_each_member's_sign": {"agree": 3, "disagree": 0}, "on_each_pair's_order": {"agree": 2, "disagree": 0, "too_close_to_tell": 1}}, "PBE0-D3(BJ) against ωB97M-V": {"on_each_member's_sign": {"agree": 3, "disagree": 0}, "on_each_pair's_order": {"agree": 2, "disagree": 0, "too_close_to_tell": 1}, "mean_difference": -0.0567, "mean_absolute_difference_as_percent_of_the_mean_size": 7.4, "mean_absolute_difference_in_changes_between_members_as_percent_of_their_mean_size": 9.4}, "r²SCAN-D4 against ωB97M-V": {"on_each_member's_sign": {"agree": 3, "disagree": 0}, "on_each_pair's_order": {"agree": 2, "disagree": 0, "too_close_to_tell": 1}, "mean_difference": -0.0467, "mean_absolute_difference_as_percent_of_the_mean_size": 6.1, "mean_absolute_difference_in_changes_between_members_as_percent_of_their_mean_size": 3.1}, "B2GP-PLYP-D3(BJ) against ωB97M-V": {"on_each_member's_sign": {"agree": 3, "disagree": 0}, "on_each_pair's_order": {"agree": 2, "disagree": 0, "too_close_to_tell": 1}, "mean_difference": -0.117, "mean_absolute_difference_as_percent_of_the_mean_size": 15.3, "mean_absolute_difference_in_changes_between_members_as_percent_of_their_mean_size": 15.6}, "CCSD(T) against ωB97M-V": {"on_each_member's_sign": {"agree": 2, "disagree": 0}, "on_each_pair's_order": {"agree": 1, "disagree": 0}, "mean_difference": -0.025, "mean_absolute_difference_as_percent_of_the_mean_size": 3.1, "mean_absolute_difference_in_changes_between_members_as_percent_of_their_mean_size": 3.1}}}, {"quantity": "the peak of the total cross section for ionisation by electrons, in Å²", "methods_and_checks": ["The binary-encounter-Bethe (BEB) model, on PySCF's Hartree–Fock orbitals with its threshold moved to DFT's ionisation energy, or on G₀W₀'s levels from ωB97X-D3(BJ). Both have core potentials beyond Ne. On 1 measured peak cross section of a transition metal's compound, BEB on Hartree–Fock's levels is off by 0.30 Å² (2.0%), but that is too few to judge."], "members": [{"member": "TaOF3 (X = O)", "BEB on Hartree–Fock's levels": 7.45, "BEB on G₀W₀'s levels": 8.75}, {"member": "Ta(NEt)F3 (X = NEt, ethylimido)", "BEB on Hartree–Fock's levels": 13.3, "BEB on G₀W₀'s levels": 15.2}, {"member": "Ta(NtBu)F3 (X = NtBu, tert-butylimido)", "BEB on Hartree–Fock's levels": 18.2, "BEB on G₀W₀'s levels": 20.8}], "agreement": {"BEB on G₀W₀'s levels against BEB on Hartree–Fock's levels": {"on_each_member's_sign": {"agree": 3, "disagree": 0}, "on_each_pair's_order": {"agree": 3, "disagree": 0}, "mean_difference": 1.93, "mean_absolute_difference_as_percent_of_the_mean_size": 14.9, "mean_absolute_difference_in_changes_between_members_as_percent_of_their_mean_size": 12.1}}}, {"quantity": "the mean static electronic polarisability, in Å³", "methods_and_checks": ["ωB97M-V without its VV10 term, in PySCF, with all electrons in x2c-TZVPPall and diffuse functions. The polarisability is the electronic part alone, from the dipole in small static fields. The check that follows covers only the members that are marked as within it. On 16 measured polarisabilities (of hydrides, halides, three metallocenes and OsO4), ωB97M-V is off by a mean of 0.31 Å³ (3.6%), which passes the limit of 6% that was set beforehand, as do its trends."], "members": [{"member": "TaOF3 (X = O)", "ωB97M-V": 5.67}, {"member": "Ta(NEt)F3 (X = NEt, ethylimido)", "ωB97M-V": 10.7}, {"member": "Ta(NtBu)F3 (X = NtBu, tert-butylimido)", "ωB97M-V": 14.4}]}]}